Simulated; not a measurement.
{"formula": "CeGd2TaO7", "space_group": "Cmcm", "property": "relaxed structure and formation energy", "method": {"name": "r²SCAN+U (U = 1 eV on Ce)", "program": "dft", "known_error": "On oxides and halides of Ce and uranium in our tests, it missed measured formation enthalpies by 0.04 eV per atom on average."}, "notes": ["A learned potential took the relaxation's first steps, and DFT finished it. No distortion of lower symmetry was looked for, except any that an order of spins or orbitals brings, so the crystal may be unstable against one.", "The values with spin–orbit coupling rest on a further run, with no atom moved and the spins started along c. All the others leave it out.", "The hull is built from a list of measured and predicted phases of these elements, in the same method. Most of those were relaxed by a learned potential and then loosely by DFT, which in a few left the potential's cell as it was.", "The energies of the metals with a U, and of O₂, F₂ and Cl₂, each have a shift that is fitted to measured formation enthalpies.", "A label such as O1 counts that element's sites, in the structure's order.", "Our list of phases has no other structure of this formula, so none was compared.", "The electrons with a U may settle in several states, and this is the lowest that a search found in this cell. The moment on Ce is the spin alone, without the orbital moment, which opposes the spin and is usually larger.", "The formation energy isn't corrected for spin–orbit coupling.", "In our tests on UO₂, CeO₂ and CeF₃, the gap in r²SCAN+U was about 1 to 3 eV too narrow (against the measured gaps in Chen and Kaltsoyannis, J. Phys. Chem. C 126, 11426, 2022; Lukens et al., Chemical Science, 2023; and Itoh et al., Journal of Luminescence, 2009).", "With spin–orbit coupling a gap in r²SCAN+U is usually too narrow, so it needn't be nearer the real one than the gap without.", "r²SCAN+U can choose the wrong magnetic order, or give one to a crystal that really has none."], "caution": "Some of these results are doubtful; see the notes after them.", "values": {"formation_energy_eV_per_atom": -3.752, "energy_above_hull_meV_per_atom": 0, "band_gap_eV": 1.54, "gap_is_direct": true, "least_direct_gap_eV": 1.54, "density_g_per_cm3": 8.06, "volume_Å3_per_atom": 14.01, "magnetic_order": "antiferromagnetic", "kind_of_order_is_decided_in_this_method": false, "net_moment_μB_per_formula_unit": 0.0, "band_gap_with_spin_orbit_eV": 1.4, "dimensions_of_bonding": 3, "is_polar": false, "nearest_neighbours_Å": {"Ta–O": 1.98, "Gd–O": 2.22, "Ce–O": 2.38}, "neighbours": {"Ce": "8 O (2 at 2.38, 2 at 2.42 and 4 at 2.70 Å) [distorted CeO₈ cube]", "Gd": "7 O at 2.22 to 2.55 Å", "Ta": "6 O (4 at 1.98 and 2 at 2.01 Å) [TaO₆ octahedron, angles 84 to 96°]", "O1 and O3": "2 Gd at 2.22 to 2.29 Å and 2 Ce at 2.38 to 2.42 Å", "O2": "2 Ta at 2.01 Å (143° apart) and 2 Gd at 2.55 Å", "O4": "1 Ta at 1.98 Å, 2 Gd at 2.33 and 2.46 Å and 1 Ce at 2.70 Å"}, "shortest_distances_of_other_pairs_Å": {"Gd–Gd": 3.54, "Gd–Ta": 3.6, "Ce–Gd": 3.73, "Ce–Ta": 3.79, "Ce–Ce": 3.81, "Ta–Ta": 3.81}, "lowest_mixture_of_other_formulas": [{"formula": "Gd3TaO7", "space_group": "C222_1", "share_of_atoms": 0.667, "formation_energy_eV_per_atom": -3.726, "structure_is_from": "the Materials Project"}, {"formula": "Ce3TaO7", "space_group": "Cmcm", "share_of_atoms": 0.333, "formation_energy_eV_per_atom": -3.746, "structure_is_from": "the Materials Project"}], "energy_above_that_mixture_meV_per_atom": -19}, "structure": {"cell": {"a": 7.586, "b": 10.665, "c": 7.619}, "sites": [["Ce", "4a", 0, 0, 0], ["Gd", "8g", 0.233, 0.2669, 0.25], ["Ta", "4b", 0, 0.5, 0], ["O", "4c", 0, 0.1407, 0.25], ["O", "4c", 0, 0.4397, 0.25], ["O", "4c", 0, 0.8662, 0.25], ["O", "16h", 0.1912, 0.3754, 0.5315]], "relaxed_in": "r²SCAN+U (U = 1 eV on Ce)", "before_relaxation": {"source": "a guess, made by putting other elements into another crystal's structure, and relaxing or resizing it with learned potentials", "space_group": "Cmcm", "cell": {"a": 7.581, "b": 10.669, "c": 7.615}, "sites": [["Ce", "4a", 0, 0, 0], ["Gd", "8g", 0.2329, 0.2669, 0.25], ["Ta", "4b", 0, 0.5, 0], ["O", "4c", 0, 0.1401, 0.25], ["O", "4c", 0, 0.4387, 0.25], ["O", "4c", 0, 0.8664, 0.25], ["O", "16h", 0.1916, 0.3754, 0.532]]}}, "notes_on_the_results": {"notes": ["Through its 8 O, Ce shares edges with 2 Ce, 8 Gd and 2 Ta. Through its 7 O, Gd shares edges with 4 Ce, 3 Gd and 2 Ta, and corners with 1 Gd and 2 Ta. Through its 6 O, Ta shares edges with 2 Ce and 4 Gd, and corners with 4 Gd and 2 Ta (Ta–O–Ta 143°).", "The formation energy is relative to Ce's fitted energy, ferromagnetic hcp Gd, bcc Ta and O₂'s fitted energy.", "The relaxed crystal is itself among the listed phases, one built by analogy with a form of Dy₂YTaO₇.", "The magnetic order is undecided, since the lowest states are too close to rank with confidence.", "Occupations of the f shells' natural orbitals, out of 1 for each spin, with U = 1 eV on Ce: Ce, majority 0.99, 0.05, 0.03, 0.01 × 4 and minority 0.04, 0.02, 0.01 × 4, 0.00.", "The band gap is direct, at Γ."]}, "run_times": {"relaxation_and_ground_state": ["The learned potential PET-OMat, first guess at the structure, which DFT may not use (22 atoms): 8 s on 4 vCPUs (AMD EPYC).", "r²SCAN+U single point, 15 runs (22 atoms, spin-polarised): from 49 s (16 k-points, light settings) to 3.8 min (36 k-points, light settings) on 4 vCPUs (Intel Xeon), summing to 32 min.", "r²SCAN+U single point, 11 runs (spin-polarised): from 35 s (22 atoms, 36 k-points, light settings) to 3.2 min (22 atoms, 128 k-points) on 16 vCPUs, summing to 12 min.", "r²SCAN+U search for the lowest filling of the orbitals, 2 runs (22 atoms, 8 k-points, spin-polarised, light settings): 86 s to 5.3 min each on 4 vCPUs (Intel Xeon).", "r²SCAN+U relaxation (22 atoms, 36 k-points, spin-polarised, 7 steps): 61 s on 16 vCPUs (AMD EPYC).", "r²SCAN+U single point with band energies, 3 runs (22 atoms, spin-polarised): from 32 s (3×3×3 k-mesh, bands at 10 k-points) to 3.2 min (128 k-points, bands at 74 k-points) on 16 vCPUs, summing to 6.1 min.", "r²SCAN+U+SOC single point with band energies, 2 runs (22 atoms, 3×3×3 k-mesh): 4.8 min (bands at 10 k-points) and 21 min (with a search for the band edges over many further k-points) on 16 vCPUs (Intel Xeon).", "Together these used 15 vCPU-hours."]}}